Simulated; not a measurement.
{"series": "Responses to fields and strains: Fluorite oxides, in a cell of 32 formula units, as a (111) film at -1% strain", "what_changes": "the host", "about": "These values are gathered from the members' own records, and the series may have further members that aren't given here. A pair of members is compared in the methods that have both. The methods disagree on it if two put it in opposite orders, each by more than any stated margin, and it's otherwise too close to tell if one is within that margin. Signs are counted likewise. A percentage is null where the mean size is within the margin. Agreement between methods doesn't show that they're right.", "quantities": [{"quantity": "the polar phase's static permittivity normal to the film", "methods_and_checks": ["DFT, for one domain at 0 K, from structures that the learned potential PET-MAD proposed. Each functional has its own relaxations. Against measurements, the static permittivity of stress-free cells in r²SCAN+rVV10 had errors of −31 to +145% (8 values) in HfO2 and its alloys and −11 to +27% (6 values) in ZrO2 and its alloys."], "members": [{"member": "Hf0.5Zr0.5O2", "r²SCAN+rVV10": 22.9, "r²SCAN": 23.7, "PBEsol": 24.3, "LDA": 22.8}, {"member": "HfO2", "r²SCAN+rVV10": 21.1, "r²SCAN": 21.7, "PBEsol": 22.4, "LDA": 21.2}, {"member": "ZrO2", "r²SCAN+rVV10": 25.0, "r²SCAN": 25.8, "PBEsol": 26.3, "LDA": 24.5}], "agreement": {"margin": 0.2, "all methods": {"on_each_member's_sign": {"agree": 3, "disagree": 0}, "on_each_pair's_order": {"agree": 3, "disagree": 0}}, "r²SCAN against r²SCAN+rVV10": {"on_each_member's_sign": {"agree": 3, "disagree": 0}, "on_each_pair's_order": {"agree": 3, "disagree": 0}, "mean_difference": 0.733, "mean_absolute_difference_as_percent_of_the_mean_size": 3.2, "mean_absolute_difference_in_changes_between_members_as_percent_of_their_mean_size": 5.1}, "PBEsol against r²SCAN+rVV10": {"on_each_member's_sign": {"agree": 3, "disagree": 0}, "on_each_pair's_order": {"agree": 3, "disagree": 0}, "mean_difference": 1.33, "mean_absolute_difference_as_percent_of_the_mean_size": 5.8, "mean_absolute_difference_in_changes_between_members_as_percent_of_their_mean_size": 2.6}, "LDA against r²SCAN+rVV10": {"on_each_member's_sign": {"agree": 3, "disagree": 0}, "on_each_pair's_order": {"agree": 3, "disagree": 0}, "mean_difference": -0.167, "mean_absolute_difference_as_percent_of_the_mean_size": 1.0, "mean_absolute_difference_in_changes_between_members_as_percent_of_their_mean_size": 15.4}}}, {"quantity": "the polar phase's e33, in C/m²", "methods_and_checks": ["DFT, for one domain at 0 K, from structures that the learned potential PET-MAD proposed. Each functional has its own relaxations. Signs are for an axis along the polarisation, as counted from the fluorite structure. This quantity wasn't checked against measurements in HfO2 or ZrO2."], "members": [{"member": "Hf0.5Zr0.5O2", "r²SCAN+rVV10": -1.68, "r²SCAN": -1.5, "PBEsol": -1.6, "LDA": -1.81}, {"member": "HfO2", "r²SCAN+rVV10": -1.53, "r²SCAN": -1.38, "PBEsol": -1.47, "LDA": -1.64}, {"member": "ZrO2", "r²SCAN+rVV10": -1.87, "r²SCAN": -1.66, "PBEsol": -1.76, "LDA": -2.03}], "agreement": {"margin": 0.015, "all methods": {"on_each_member's_sign": {"agree": 3, "disagree": 0}, "on_each_pair's_order": {"agree": 3, "disagree": 0}}, "r²SCAN against r²SCAN+rVV10": {"on_each_member's_sign": {"agree": 3, "disagree": 0}, "on_each_pair's_order": {"agree": 3, "disagree": 0}, "mean_difference": 0.18, "mean_absolute_difference_as_percent_of_the_mean_size": 10.6, "mean_absolute_difference_in_changes_between_members_as_percent_of_their_mean_size": 17.6}, "PBEsol against r²SCAN+rVV10": {"on_each_member's_sign": {"agree": 3, "disagree": 0}, "on_each_pair's_order": {"agree": 3, "disagree": 0}, "mean_difference": 0.0833, "mean_absolute_difference_as_percent_of_the_mean_size": 4.9, "mean_absolute_difference_in_changes_between_members_as_percent_of_their_mean_size": 14.7}, "LDA against r²SCAN+rVV10": {"on_each_member's_sign": {"agree": 3, "disagree": 0}, "on_each_pair's_order": {"agree": 3, "disagree": 0}, "mean_difference": -0.133, "mean_absolute_difference_as_percent_of_the_mean_size": 7.9, "mean_absolute_difference_in_changes_between_members_as_percent_of_their_mean_size": 14.7}}}, {"quantity": "the polar phase's d33 with its plane clamped, in pm/V", "methods_and_checks": ["DFT, for one domain at 0 K, from structures that the learned potential PET-MAD proposed. Each functional has its own relaxations. Signs are for an axis along the polarisation, as counted from the fluorite structure. This quantity wasn't checked against measurements in HfO2 or ZrO2."], "members": [{"member": "Hf0.5Zr0.5O2", "r²SCAN+rVV10": -2.58, "r²SCAN": -2.79, "PBEsol": -2.5, "LDA": -2.21}, {"member": "HfO2", "r²SCAN+rVV10": -2.11, "r²SCAN": -2.3, "PBEsol": -2.1, "LDA": -1.8}, {"member": "ZrO2", "r²SCAN+rVV10": -2.88, "r²SCAN": -3.08, "PBEsol": -2.74, "LDA": -2.45}], "agreement": {"margin": 0.05, "all methods": {"on_each_member's_sign": {"agree": 3, "disagree": 0}, "on_each_pair's_order": {"agree": 3, "disagree": 0}}, "r²SCAN against r²SCAN+rVV10": {"on_each_member's_sign": {"agree": 3, "disagree": 0}, "on_each_pair's_order": {"agree": 3, "disagree": 0}, "mean_difference": -0.2, "mean_absolute_difference_as_percent_of_the_mean_size": 7.9, "mean_absolute_difference_in_changes_between_members_as_percent_of_their_mean_size": 2.6}, "PBEsol against r²SCAN+rVV10": {"on_each_member's_sign": {"agree": 3, "disagree": 0}, "on_each_pair's_order": {"agree": 3, "disagree": 0}, "mean_difference": 0.0767, "mean_absolute_difference_as_percent_of_the_mean_size": 3.0, "mean_absolute_difference_in_changes_between_members_as_percent_of_their_mean_size": 16.9}, "LDA against r²SCAN+rVV10": {"on_each_member's_sign": {"agree": 3, "disagree": 0}, "on_each_pair's_order": {"agree": 3, "disagree": 0}, "mean_difference": 0.37, "mean_absolute_difference_as_percent_of_the_mean_size": 14.7, "mean_absolute_difference_in_changes_between_members_as_percent_of_their_mean_size": 15.6}}}, {"quantity": "the tetragonal phase's static permittivity normal to the film, with its fourfold axis at about 55° to the film's normal", "methods_and_checks": ["DFT, for one domain at 0 K, from structures that the learned potential PET-MAD proposed. Each functional has its own relaxations. Against measurements, the static permittivity of stress-free cells in r²SCAN+rVV10 had errors of −31 to +145% (8 values) in HfO2 and its alloys and −11 to +27% (6 values) in ZrO2 and its alloys."], "members": [{"member": "Hf0.5Zr0.5O2", "r²SCAN+rVV10": 104.0, "r²SCAN": 200.3, "PBEsol": 106.9, "LDA": 59.5}, {"member": "HfO2", "note": "Its own record lists a doubt. The tetragonal phase's atoms moved further after its cell was relaxed, which leaves a stress of 2.4 GPa in r²SCAN.", "r²SCAN+rVV10": 274.0, "r²SCAN": 63.1, "PBEsol": 300.3, "LDA": 91.5}, {"member": "ZrO2", "r²SCAN+rVV10": 63.1, "r²SCAN": 80.4, "PBEsol": 65.9, "LDA": 45.7}], "agreement": {"margin": 0.6, "all methods": {"on_each_member's_sign": {"agree": 3, "disagree": 0}, "on_each_pair's_order": {"agree": 1, "disagree": 2}}, "r²SCAN against r²SCAN+rVV10": {"on_each_member's_sign": {"agree": 3, "disagree": 0}, "on_each_pair's_order": {"agree": 1, "disagree": 2}, "mean_difference": -32.4, "mean_absolute_difference_as_percent_of_the_mean_size": 73.6, "mean_absolute_difference_in_changes_between_members_as_percent_of_their_mean_size": 145.7}, "PBEsol against r²SCAN+rVV10": {"on_each_member's_sign": {"agree": 3, "disagree": 0}, "on_each_pair's_order": {"agree": 3, "disagree": 0}, "mean_difference": 10.7, "mean_absolute_difference_as_percent_of_the_mean_size": 7.3, "mean_absolute_difference_in_changes_between_members_as_percent_of_their_mean_size": 11.1}, "LDA against r²SCAN+rVV10": {"on_each_member's_sign": {"agree": 3, "disagree": 0}, "on_each_pair's_order": {"agree": 3, "disagree": 0}, "mean_difference": -81.5, "mean_absolute_difference_as_percent_of_the_mean_size": 55.4, "mean_absolute_difference_in_changes_between_members_as_percent_of_their_mean_size": 78.3}}}, {"quantity": "the monoclinic phase's static permittivity normal to the film, with its long axis (when stress-free) at about 55° to the film's normal, its twofold axis at about 55° to the film's normal and the normal within its acute angle", "methods_and_checks": ["DFT, for one domain at 0 K, from structures that the learned potential PET-MAD proposed. Each functional has its own relaxations. Against measurements, the static permittivity of stress-free cells in r²SCAN+rVV10 had errors of −31 to +145% (8 values) in HfO2 and its alloys and −11 to +27% (6 values) in ZrO2 and its alloys."], "members": [{"member": "Hf0.5Zr0.5O2", "note": "In every method the monoclinic cell lies 29 to 34% of the way from the pure phase to the tetragonal phase, so its permittivity can be far from an undistorted one's.", "r²SCAN+rVV10": 20.8, "r²SCAN": 21.1, "PBEsol": 21.5, "LDA": 20.6}, {"member": "HfO2", "note": "In every method the monoclinic cell lies 25 to 28% of the way from the pure phase to the tetragonal phase, so its permittivity can be far from an undistorted one's.", "r²SCAN+rVV10": 19.5, "r²SCAN": 20.0, "PBEsol": 20.3, "LDA": 19.3}, {"member": "ZrO2", "note": "In every method the monoclinic cell lies 34 to 42% of the way from the pure phase to the tetragonal phase, so its permittivity can be far from an undistorted one's.", "r²SCAN+rVV10": 22.0, "r²SCAN": 22.1, "PBEsol": 22.5, "LDA": 22.2}], "agreement": {"margin": 0.2, "all methods": {"on_each_member's_sign": {"agree": 3, "disagree": 0}, "on_each_pair's_order": {"agree": 3, "disagree": 0}}, "r²SCAN against r²SCAN+rVV10": {"on_each_member's_sign": {"agree": 3, "disagree": 0}, "on_each_pair's_order": {"agree": 3, "disagree": 0}, "mean_difference": 0.3, "mean_absolute_difference_as_percent_of_the_mean_size": 1.4, "mean_absolute_difference_in_changes_between_members_as_percent_of_their_mean_size": 16.0}, "PBEsol against r²SCAN+rVV10": {"on_each_member's_sign": {"agree": 3, "disagree": 0}, "on_each_pair's_order": {"agree": 3, "disagree": 0}, "mean_difference": 0.667, "mean_absolute_difference_as_percent_of_the_mean_size": 3.2, "mean_absolute_difference_in_changes_between_members_as_percent_of_their_mean_size": 12.0}, "LDA against r²SCAN+rVV10": {"on_each_member's_sign": {"agree": 3, "disagree": 0}, "on_each_pair's_order": {"agree": 3, "disagree": 0}, "mean_difference": -0.0667, "mean_absolute_difference_as_percent_of_the_mean_size": 1.0, "mean_absolute_difference_in_changes_between_members_as_percent_of_their_mean_size": 16.0}}}]}